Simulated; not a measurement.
{"step": "CH3N(C)CH(O)CHN(C)CH3* → CH3N(C)CHCHO* + CH3NC*", "face": "Co(0001)", "about": "Part of a network of reactions for the thermal atomic layer deposition of Co on itself. The slab was cut from the crystal at rev-vdW-DF2's lattice (a = 2.478, c = 4.003 Å), and is 6.0 Å thick, with its lowest 50% of atoms held. It's a magnet in rev-vdW-DF2, with up to 1.7 μB on an atom, and the learned potentials that proposed its structures take no spin. In rev-vdW-DF2's tests of this slab with Cl, CO and an adatom, a finer k-mesh than the energies' moved an energy of adsorption by up to 0.02 eV (1.2%), a wider cell (where the site was the same) by 0.01 eV (0.7%), and more held layers by 0.02 eV (0.9%), where the percentages are of those energies' mean size. r²SCAN+rVV10 makes the clean slab a stronger magnet than rev-vdW-DF2 does (1.80 μB an atom against 1.67), and can stand apart on it: counted from CH₄ and H₂, it puts a C atom 0.67 eV higher, against at most 0.13 on the pure metals without spin.", "method": "Plane-wave PAW DFT in our DFT code. rev-vdW-DF2 made the structures and vibrations, from starts that learned potentials proposed, and r²SCAN+rVV10, optB88-vdW and RPBE are single points on those structures. optB88-vdW is close kin to rev-vdW-DF2, so their agreement shows little, and RPBE has no dispersion, so it binds large fragments too weakly. A star marks what is adsorbed. Each fragment is alone in its cell on a clean face, where a film that grows is crowded and rough. Energies are electronic, with no zero-point energy unless they say so. The slab is Co64, with its lowest 32 atoms held, in a cell of 0.85 nm² by 22.5 Å, with a dipole correction. Its k-mesh is 2×2 shifted for structures and 3×3 shifted for energies, which are extrapolated from a Gaussian smearing of 0.2 eV. Each energy had a search for lower electronic states. rev-vdW-DF2's also tested for a magnet, and the other methods have spin only where it found one. Wavenumbers are with the slab held still, so by the reduced mass the stretch of a bond to one of its atoms is too low, by up to about half where that atom is much the lighter. Reactants and products are each at their lowest found, and apart, from runs that aren't among those timed here. Atoms count as bonded within 1.22 times the sum of their covalent radii plus 0.1 Å, and hollows of different stacking aren't told apart.", "search": "The learned potential PET-MAD began 18 scans and 40 guesses with the bonds half made, and refined the lowest, which it also tried at 24 other places. Another learned potential climbed from 32 copies of the lowest tops. DFT tried 4 of the lowest paths, and a lower one may exist. Moves between sites and conformers are taken to be faster than the step. One calculator jumped between all these structures, which is the likely cause of any warning on its trajectory's energy.", "known_errors": ["Against 15 barriers of small molecules on Ru, Rh, Ir and NiAl, derived from measurements (three are those of functionals that match molecular beams, one of them RPBE), the mean absolute error was 0.41 eV (46% of the mean size) in rev-vdW-DF2, 0.50 (55%) in r²SCAN+rVV10, 0.35 (39%) in optB88-vdW and 0.16 (18%) in RPBE. On average rev-vdW-DF2 put the 7 from the gas 0.56 eV (77%) too low, the 5 splittings on the surface 0.29 eV (31%) too low and the 3 recombinations 0.28 eV (22%) too high. In rev-vdW-DF2, 29 differences between them of over 0.2 eV (0.87 on average) were 58% off, and 86% had the right sign. So rev-vdW-DF2 missed our pass mark (0.2 eV and 25%, with differences under 50% off and 85% right in sign). RPBE met it. Trends between faces are barely tested. No measured case had a halogen, a precursor or a large ligand, or was on Mo or a silicide.", "A random 162 steps were searched again on PET-MAD alone, about three times as hard and from another seed. In rev-vdW-DF2 its top was over 0.1 eV lower (about 14% of a typical barrier) in 24, and that much higher in 11. Only 10 of the lower ones were converged saddles that lead to the products, and those were at most 0.5 eV lower.", "As a test of the program alone, VASP made r²SCAN+rVV10 single points on the same structures for 1099 steps of smaller fragments without spin. Its barriers differed from our DFT code's by a mean 0.004 eV (0.6% of their mean size), and by at most 0.03."], "outcome": "The top is a saddle that was converged on DFT's forces, with a negative curvature along its mode. DFT relaxations from its two sides gave the structures before and after it. Those could stop at 0.05 eV/Å, so either may be a shelf and no true minimum.", "top_above_the_reactants_eV": {"rev-vdW-DF2": 0.43, "r²SCAN+rVV10": 0.15, "optB88-vdW": 0.35, "RPBE": 0.16, "range": "0.28 eV, 103% of their mean size (0.28 eV without RPBE)"}, "reaction_energy_eV": {"rev-vdW-DF2": -0.29, "r²SCAN+rVV10": -0.47, "optB88-vdW": -0.43, "RPBE": -0.9, "range": "0.61 eV, 117% of their mean size (0.18 eV without RPBE)", "signs": "agree"}, "rates": {"about": "By transition-state theory, at kT/h over the highest in free energy of the top and the two sides, with no tunnelling, diffusion or count of equivalent paths. Where two fragments meet, a constant is per site, and is to be multiplied by both coverages. The adsorbate's atoms vibrate harmonically on a rigid slab, with imaginary modes and those under 50 cm⁻¹ raised to that, which understates the entropy of what is loosely bound.", "°C": [200, 300, 400], "forward": {"rev-vdW-DF2_zero_point_change_to_the_top_eV": -0.07, "rev-vdW-DF2_prefactor_over_the_top_at_300_°C_per_s": "1.7e+14", "log10_rate_constant_per_s": {"rev-vdW-DF2": [10.2, 11.0, 11.6], "r²SCAN+rVV10": [13.0, 13.1, 13.1], "optB88-vdW": [11.1, 11.7, 12.2], "RPBE": [13.0, 13.1, 13.1], "range": [2.8, 2.1, 1.5], "range_without_RPBE": [2.8, 2.1, 1.5]}}, "backward": {"rev-vdW-DF2_zero_point_change_to_the_top_eV": 0.02, "rev-vdW-DF2_prefactor_over_the_top_at_300_°C_per_s": "2.6e+11", "log10_rate_constant_per_s": {"rev-vdW-DF2": [3.6, 4.9, 5.8], "r²SCAN+rVV10": [4.4, 5.4, 6.0], "optB88-vdW": [3.0, 4.4, 5.4], "RPBE": [-0.1, 1.6, 2.9], "range": [4.5, 3.8, 3.1], "range_without_RPBE": [1.4, 1.0, 0.6]}}}, "in_rev-vdW-DF2": {"apart": {"CH3N(C)CH(O)CHN(C)CH3*": "C to 3 Co (×2); N to 1 Co; C to 1 Co; O to 1 Co", "CH3N(C)CHCHO*": "C to 3 Co; O to 3 Co", "CH3NC*": "C to 3 Co"}, "along_the_path": {"before": {"eV_against_the_top_on_the_structures_mesh": -0.12, "parting_C9–N12_Å": 1.52, "bonded": "C to 3 Co (×2); O to 3 Co"}, "top": {"eV_against_the_top_on_the_structures_mesh": 0.0, "parting_C9–N12_Å": 1.82, "bonded": "C to 3 Co (×2); O to 3 Co"}, "after": {"eV_against_the_top_on_the_structures_mesh": -0.63, "parting_C9–N12_Å": 3.04, "bonded": "C to 3 Co (×2); O to 3 Co"}}, "at_the_top": {"bonds_to_the_slab_Å": {"C1–Co(s)": [1.85, 1.89, 1.9], "O11–Co(s)": [1.96, 2.06, 2.08], "C13–Co(s)": [1.84, 1.91, 2.02]}, "own_bonds_Å": {"C1–N2": 1.37, "N2–C3": 1.47, "N2–C7": 1.37, "C7–C9": 1.42, "C9–O11": 1.37, "C9–N12": 1.82, "N12–C13": 1.29, "N12–C14": 1.45}, "bader_charge_e": -1.25, "bader_charges_e": {"C1": -0.05, "N2": -1.15, "C3": 0.31, "C7": 0.39, "C9": 0.69, "O11": -1.1, "N12": -1.09, "C13": 0.14, "C14": 0.35}, "work_function_eV": {"clean": 5.21, "with_it": 3.39}, "d_band_centre_of_the_bonded_atoms_when_clean_eV": -1.39, "moment_of_the_cell_μB": {"clean": 106.89, "with_it": 103.97}, "largest_move_of_a_slab_atom_Å": 0.11, "wavenumbers_cm-1": "384i 52 72 79 91 114 144 180 225 249 257 285 302 325 359 430 450 497 534 591 611 640 756 894 954 1019 1055 1072 1082 1089 1118 1122 1170 1300 1350 1361 1377 1414 1425 1431 1434 1445 1504 2908 2944 2968 2989 3011 3018 3044 3120", "structure_Å": "C1 0.00 0.00 1.29; N2 0.02 -0.10 2.65; C3 0.29 1.12 3.43; H4 -0.03 1.98 2.84; H5 -0.28 1.08 4.37; H6 1.36 1.20 3.64; C7 -0.08 -1.28 3.34; H8 0.00 -1.20 4.43; C9 -0.41 -2.53 2.76; H10 -0.30 -3.39 3.44; O11 0.03 -2.80 1.48; N12 -2.21 -2.65 2.49; C13 -2.54 -2.97 1.29; C14 -3.07 -2.09 3.51; H15 -3.19 -1.00 3.38; H16 -4.06 -2.56 3.45; H17 -2.63 -2.28 4.51; Co(s) 0.04 -1.41 0.10; Co(s) -1.24 0.72 0.05; Co(s) 1.25 0.72 0.06; Co(s) -1.22 -3.62 0.07; Co(s) 1.29 -3.62 0.05; Co(s) -2.51 -1.41 0.00; Co(s) -3.75 -3.60 0.06"}}, "run_times": ["a search for a fragment's poses with the learned potential PET-MAD (81 atoms): 925 s on 16 vCPUs (AMD EPYC).", "a search for a step's saddles with the learned potential PET-MAD (81 atoms): 1,025 s on 16 vCPUs (Intel Xeon).", "rev-vdW-DF2 search for a saddle and its ends in our DFT code, with the learned potential PET-MAD choosing the steps, 2 runs (81 atoms): 2,014 to 2,398 s each on 16 vCPUs (Intel Xeon).", "rev-vdW-DF2 relaxation of a slab in our DFT code (64 atoms): 82 s on 16 vCPUs (Intel Xeon).", "rev-vdW-DF2 single point on a slab in our DFT code, with a search for lower electronic states, 3 runs (64 to 81 atoms): 138 to 294 s each on 16 vCPUs (AMD EPYC, Intel Xeon).", "r²SCAN+rVV10 single point on a slab in our DFT code, with a search for lower electronic states, 2 runs (64 to 81 atoms): 241 to 1,113 s each on 16 vCPUs (AMD EPYC, Intel Xeon).", "optB88-vdW single point on a slab in our DFT code, with a search for lower electronic states, 2 runs (64 to 81 atoms): 214 to 277 s each on 16 vCPUs (Intel Xeon).", "RPBE single point on a slab in our DFT code, with a search for lower electronic states, 2 runs (64 to 81 atoms): 124 to 210 s each on 16 vCPUs (AMD EPYC).", "searches for saddles and their ends with a learned potential, and not DFT (81 atoms): 24 s on one shared H100.", "rev-vdW-DF2 force constants of an adsorbate by finite differences in our DFT code, 3 runs (81 atoms): 691 to 2,125 s each on 16 vCPUs (AMD EPYC, Intel Xeon)."]}